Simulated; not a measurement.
{"formula": "Sr5Bi2O2", "space_group": "P4/mmm", "property": "large polarons", "method": {"name": "r²SCAN+rVV10, by Fröhlich's model and Feynman's solution of it, from the band masses, the Born charges and the vibrations at Γ, with the response to a field in r²SCAN", "program": "dft", "known_error": "In our tests on six simple semiconductors and halides, the electrons' coupling lay within 20% of the value that follows from measurements in five (listed by Devreese, arXiv:cond-mat/0004497) and was half of it in CuCl (whose measured phonon we took from memory), and holes, edges of d or f bands and compounds of Pb, Bi or Po weren't tested."}, "notes": ["Spin–orbit coupling is left out. Where an edge is made of the levels of Bi, other than s levels, it can change that carrier's mass severalfold, and the other values change with the mass.", "Masses are in electron masses, at the polar phonons' energy from each band edge, and α is the Fröhlich coupling. The model leaves out short-range forces, which can trap a carrier whatever its α.", "The remaining notes are on the crystal's structure and ground state.", "The ground state's two gaps alone don't show whether spin–orbit coupling has inverted the bands.", "Without spin–orbit coupling, the gap in r²SCAN+rVV10 of a compound of Pb, Bi or Po can be far wider than the real one, as it is in PbTe and Bi₂Te₃.", "With spin–orbit coupling a gap in r²SCAN+rVV10 is usually too narrow, unless the bands are inverted, so it needn't be nearer the real one than the gap without."], "caution": "Some of these results are doubtful; see the notes after them.", "values": {"electron_frohlich_coupling": 0.995, "electron_polaron_binding_meV": 27, "electron_polaron_mass_m_e": 0.27, "hole_frohlich_coupling": 1.04, "hole_polaron_binding_meV": 27, "hole_polaron_mass_m_e": 0.36, "mean_longitudinal_polar_phonon_meV": 26}, "structure": {"cell": {"a": 5.063, "c": 10.015}, "sites": [["Sr", "1a", 0, 0, 0], ["Sr", "4i", 0, 0.5, 0.2794], ["Bi", "1c", 0.5, 0.5, 0], ["Bi", "1d", 0.5, 0.5, 0.5], ["O", "2g", 0, 0, 0.2404]], "relaxed_in": "r²SCAN+rVV10", "starting_structure": "a calculated one from the Alexandria database"}, "ground_state": {"method": "r²SCAN+rVV10", "program": "dft", "energy_above_hull_meV_per_atom": 61, "magnetic_order": "none"}, "notes_on_the_results": {"notes": ["ε∞ is 7.44 and ε₀ is 18.2, and 1/ε∞ − 1/ε₀, as a mean over directions, is 0.0796. The longitudinal polar modes that screen most lie between 12 and 44 meV. One mean stands for them only roughly.", "Electrons, at Γ: the conductivity mass is 0.22, and α uses ⟨√m⟩² = 0.27. Summed over the polar modes, α is 1.00, and with a mean phonon of 27 meV the length √(ħ/2mω) is 22.9 Å. The polaron is bound by 27.0 meV, and its mass is 0.27. With the band's anisotropy, the coupling is taken to add to the polaron's mass as α = 1.22 would in a round band. By direction and band, the masses run from about 0.10 to 0.55 or more, so one mass stands for them only roughly.", "Holes, at Γ: the conductivity mass is 0.29, and α uses ⟨√m⟩² = 0.31, over 2 bands. Summed over the polar modes, α is 1.04, and with a mean phonon of 26 meV the length √(ħ/2mω) is 21.8 Å. The polaron is bound by 27.2 meV, and its mass is 0.36. With the band's anisotropy, the coupling is taken to add to the polaron's mass as α = 1.20 would in a round band. By direction and band, the masses run from about 0.094 to 0.82 or more, so one mass stands for them only roughly.", "With so narrow a calculated gap, ε∞ and a light band's mass can be far off, and the polarons' values with them.", "Spin–orbit coupling more than halves the gap in r²SCAN+rVV10, so these values, which leave it out, may be far off."]}, "run_times": {"this_property": ["r²SCAN+rVV10 finite-difference Γ-point phonons with their ground state (9 atoms, 100 k-points): 49 s on 16 vCPUs (AMD EPYC).", "r²SCAN DFPT permittivity and Born charges with their ground state (9 atoms, 100 k-points, 405-point k-mesh for the density and further k-points of its own for the field's response): 69 s on 16 vCPUs (AMD EPYC).", "r²SCAN+rVV10 single point with band energies (9 atoms, 100 k-points, bands at 49 k-points): 18 s on 4 vCPUs (AMD EPYC).", "Together these used 33 vCPU-minutes."]}}